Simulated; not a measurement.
{"formula": "Cs3PCl7", "space_group": "P4/mbm", "property": "band gap", "method": {"name": "HSE06, without phonons or spin–orbit coupling", "program": "dft", "known_error": "We have no test on such magnets, and in our tests on 44 magnetic insulators of 3d metals HSE06 missed the measured gap by 0.7 eV on average."}, "notes": ["Whether the gap is direct is judged in the zone of the magnetic cell, which is twice as large as the crystal's primitive cell and folds its bands.", "The remaining notes are on the crystal's structure and ground state.", "r²SCAN+rVV10 can choose the wrong magnetic order, or give one to a crystal that really has none."], "values": {"band_gap_eV": 1.02, "gap_type": "indirect, but nearly direct", "least_direct_gap_eV": 1.04, "sizes_of_the_largest_moments_within_atomic_spheres_μB": {"P": 0.21, "Cl": 0.1}}, "structure": {"cell": {"a": 9.764, "c": 7.143}, "sites": [["Cs", "2a", 0, 0, 0], ["Cs", "4h", 0.1793, 0.6793, 0.5], ["P", "2d", 0, 0.5, 0], ["Cl", "2b", 0, 0, 0.5], ["Cl", "4g", 0.1641, 0.6641, 0], ["Cl", "8k", 0.383, 0.883, 0.2267]], "relaxed_in": "r²SCAN+rVV10", "starting_structure": "a calculated one from the Alexandria database"}, "ground_state": {"method": "r²SCAN+rVV10", "program": "dft", "energy_above_hull_meV_per_atom": 34, "band_gap_eV": 0.48, "magnetic_order": "antiferromagnetic"}, "run_times": {"this_property": ["HSE06 single point with band energies (44 atoms, 4 k-points, bands at 4 k-points, spin-polarised): 1.8 min on 32 vCPUs (Intel Xeon)."]}}